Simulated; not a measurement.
{"formula": "CuInSe2", "space_group": "I-42d", "property": "relaxed structure and ground state", "method": {"name": "r²SCAN", "program": "ABINIT 10.8.3", "in_general": "The crystal is relaxed with density functional theory in ABINIT, a plane-wave PAW code, using r²SCAN, a meta-GGA functional, with spin. DFT starts from a learned potential's guess (PET-MAD or PET-OMat) where that lies near the starting structure, and from the starting structure too where the guess goes far. A few collinear magnetic orders are tried wherever a moment survives, and the relaxation keeps the starting symmetry unless such an order lowers it. All this is at 0 K, for perfectly ordered crystals, without zero-point energy, spin–orbit coupling, a Hubbard U or long-range dispersion forces. ABINIT's PAW files are the JTH set, which was made with PBE."}, "values": {"volume_Å3_per_atom": 24.59, "density_g_per_cm3": 5.68, "formation_energy_eV_per_atom": -0.556, "band_gap_eV": 0.0, "magnetic_order": "none"}, "structure": {"cell": {"a": 5.807, "c": 11.667}, "sites": [["Cu", "4a", 0, 0, 0], ["In", "4b", 0, 0, 0.5], ["Se", "8d", 0.2205, 0.25, 0.125]], "relaxed_in": "r²SCAN", "starting_structure": "a measured one from the Crystallography Open Database", "before_relaxation": {"space_group": "I-42d", "cell": {"a": 5.784, "c": 11.621}, "sites": [["Cu", "4a", 0, 0, 0], ["In", "4b", 0, 0, 0.5], ["Se", "8d", 0.2274, 0.25, 0.125]]}}, "measured": ["Measured at 293 K: a = 5.784 Å and c = 11.621 Å (Souilah et al., Journal of Solid State Chemistry, 2010; COD 1563481). The relaxed volume is 1.2% larger. In the measured cell, the relaxed fractional coordinates put every atom within 0.04 Å of its measured place."], "notes_on_the_results": {"notes": ["Relaxed CuInSe₂: space group I-42d, 8 atoms in the primitive cell, 24.59 Å³ per atom, 5.68 g/cm³", "Neighbours: Cu has 4 Se at 2.42 Å [CuSe₄ tetrahedron]. In has 4 Se at 2.62 Å [InSe₄ tetrahedron]. Se has 2 Cu at 2.42 Å and 2 In at 2.62 Å.", "Formation energy: −0.556 eV per atom, from fcc Cu (space group Fm-3m), fcc In (space group Fm-3m) and trigonal Se (space group P3_121).", "Magnetism: no moments. No lower state came from starting with parallel spins.", "Band gap (r²SCAN): none, or under 0.05 eV, as the valence and conduction bands touch or nearly do. They are at most 0.01 eV apart, and the search goes no further. The density of states at the Fermi level, averaged over about 0.1 eV, is under 0.02 per eV per atom."]}, "run_times": {"this_calculation": ["ABINIT, r²SCAN single point, 4 runs (8 atoms): from 2.2 min (147 k-points, light settings) to 7.8 min (147 k-points, spin-polarised, light settings) on 16 vCPUs (AMD EPYC), summing to 18 min.", "The learned potential PET-OMat, finite-difference Hessian to precondition DFT's relaxation (8 atoms): 10 s on 4 vCPUs (AMD EPYC).", "ABINIT, r²SCAN relaxation (8 atoms, 5×5×5 k-mesh, 3 steps): 8.4 min on 16 vCPUs (AMD EPYC).", "ABINIT, r²SCAN single point with band energies (8 atoms, 245 k-points, bands at 256 k-points): 8.7 min on 16 vCPUs (AMD EPYC).", "Together these used 9.3 vCPU-hours."]}}